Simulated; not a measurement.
{"formula": "AcRuSbO", "space_group": "P4/nmm", "property": "relaxed structure and formation energy", "method": {"name": "r²SCAN", "program": "dft", "known_error": "On compounds other than oxides and halides in our tests, it missed measured formation enthalpies by 0.06 eV per atom and volumes by 1.6% on average."}, "notes": ["A learned potential took the relaxation's first steps, and DFT finished it. No distortion of lower symmetry was looked for, except any that an order of spins or orbitals brings, so the crystal may be unstable against one.", "The values with spin–orbit coupling rest on a further run, with no atom moved. All the others leave it out.", "The hull is built from a list of measured and predicted phases of these elements, in the same method. Most of those were relaxed by a learned potential and then loosely by DFT, which in a few left the potential's cell as it was.", "In our tests the cohesive energies of 22 transition metals missed by 0.4 eV per atom on average, and a compound carries its elements' errors in proportion.", "The states at the Fermi level are averaged over about 0.1 eV.", "The formation energy is relative to fcc Ac, hcp Ru, rhombohedral Sb and O₂ molecules.", "Our list of phases has no other structure of this formula, so none was compared.", "Actinium has no stable isotope, so this crystal is radioactive."], "structure": {"origin_choice": 2, "cell": {"a": 4.337, "c": 9.162}, "sites": [["Ac", "2c", 0.25, 0.25, 0.3665], ["Ru", "2a", 0.75, 0.25, 0], ["Sb", "2c", 0.25, 0.25, 0.8468], ["O", "2b", 0.75, 0.25, 0.5]], "relaxed_in": "r²SCAN", "before_relaxation": {"source": "a calculated one from the Alexandria database", "space_group": "P4/nmm", "origin_choice": 2, "cell": {"a": 4.364, "c": 9.117}, "sites": [["Ac", "2c", 0.25, 0.25, 0.3664], ["Ru", "2a", 0.75, 0.25, 0], ["Sb", "2c", 0.25, 0.25, 0.8445], ["O", "2b", 0.75, 0.25, 0.5]]}}, "values": {"formation_energy_eV_per_atom": -1.879, "energy_above_hull_meV_per_atom": 2, "cohesive_energy_eV_per_atom": 5.68, "band_gap_eV": 0.0, "states_at_fermi_level_per_eV_per_atom": 0.24, "unenhanced_sommerfeld_coefficient_mJ_per_K2_per_mol_of_atoms": 0.56, "density_g_per_cm3": 8.98, "volume_Å3_per_atom": 21.54, "magnetic_order": "none", "formation_energy_with_spin_orbit_eV_per_atom": -1.875, "band_gap_with_spin_orbit_eV": 0.0, "states_at_fermi_level_with_spin_orbit_per_eV_per_atom": 0.24, "dimensions_of_bonding": 3, "is_polar": false, "nearest_neighbours_Å": {"Ac–O": 2.49, "Ru–Sb": 2.58}, "neighbours": {"Ac": "4 O at 2.49 Å, 4 Sb at 3.64 Å and 4 Ac at 3.92 Å", "Ru": "4 Sb at 2.58 Å and 4 Ru at 3.07 Å", "Sb": "4 Ru at 2.58 Å and 4 Ac at 3.64 Å", "O": "4 Ac at 2.49 Å [OAc₄ tetrahedron, angles 104 to 121°]"}, "shortest_distances_of_other_pairs_Å": {"Ac–Ru": 4.0}, "lowest_mixture_of_other_formulas": [{"formula": "Ac2SbO2", "space_group": "Cmce", "share_of_atoms": 0.625, "formation_energy_eV_per_atom": -2.923, "structure_is_from": "our own calculations"}, {"formula": "RuSb2", "space_group": "Pnnm", "share_of_atoms": 0.188, "formation_energy_eV_per_atom": -0.286, "structure_is_from": "the Materials Project"}, {"formula": "Ru", "share_of_atoms": 0.188}], "energy_above_that_mixture_meV_per_atom": 2}, "notes_on_the_results": {"notes": ["Through its 4 O, Ac shares edges with 4 Ac, and corners with 4 Ac (Ac–O–Ac 121°). That count leaves out Ru and Sb.", "No lower state came from starting with parallel spins.", "Its electrons could fill whole bands, but these overlap the next by at least 0.70 eV."]}, "run_times": {"relaxation_and_ground_state": ["The learned potential PET-MAD, first guess at the structure, which DFT may not use (8 atoms): 18 s on 4 vCPUs (AMD EPYC).", "r²SCAN single point, 5 runs (8 atoms): from 17 s (192 k-points, light settings) to 64 s (192 k-points, spin-polarised, light settings) on 4 vCPUs (Intel Xeon), summing to 3.1 min.", "r²SCAN relaxation (8 atoms, 216 k-points, 7 steps): 1.9 min on 4 vCPUs (Intel Xeon).", "r²SCAN single point with band energies, 2 runs (8 atoms, 294 k-points): 12 s (bands at 144 k-points) and 19 s (bands at 414 k-points) on 16 vCPUs (Intel Xeon).", "r²SCAN single point with band energies, 2 runs (8 atoms, 294 k-points): 24 s (bands at 11 k-points) and 26 s (bands at 20 k-points) on 4 vCPUs (Intel Xeon).", "r²SCAN single point with density of states (8 atoms, 128 k-points, 1,024-point k-mesh for the density of states): 36 s on 4 vCPUs (Intel Xeon).", "r²SCAN+SOC single point with density of states (8 atoms, 128 k-points, 1,024-point k-mesh for the density of states): 1.8 min on 16 vCPUs (Intel Xeon).", "Together these used 64 vCPU-minutes."]}}